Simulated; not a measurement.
{"formula": "Y6CrTe2", "space_group": "P-62m", "property": "magnetocrystalline anisotropy and orbital moments", "method": {"name": "r²SCAN with spin–orbit coupling, in the projected form, by second variation, summed by tetrahedra", "program": "dft", "known_error": "On 20 ferromagnetic metals in our tests, given their measured structures and orders, it had the measured easy direction for 16 and the anisotropy constant within a factor of two for 10, but another order can reverse its sign. r²SCAN has no unique form for spins that can tilt. On 60 random magnets with small cells, in the DFT code but with smearing, older PAW data and coarser k-meshes, the spin–orbit part in its multicollinear form, which we trust less, differed from the projected form's by a median of 21%, and had the other sign for 6. In the projected form, second variation came within 10% of self-consistent runs for 56 of the 58 of those that had both."}, "notes": ["The anisotropy is for 0 K, and includes the dipolar energy. We haven't tested the orbital moments against measurements.", "An element's sites are numbered as they come in the structure.", "The remaining notes are on the crystal's structure and ground state.", "r²SCAN+rVV10 can give a metal moments that are too large, or that the real one lacks, and can choose the wrong order.", "r²SCAN puts the magnetic metals Cr, Fe and Co too low in energy beside many of their compounds, so this crystal's energy above the hull may be too high."], "structure": {"cell": {"a": 8.28, "c": 4.208}, "sites": [["Y", "3f", 0.402, 0, 0], ["Y", "3g", 0.7558, 0, 0.5], ["Cr", "1a", 0, 0, 0], ["Te", "2d", "1/3", "2/3", 0.5]], "relaxed_in": "r²SCAN+rVV10", "starting_structure": "a calculated one from the Alexandria database"}, "values": {"anisotropy_constant_MJ_per_m3": -0.12, "anisotropy_energy_meV_per_magnetic_atom": -0.19, "easy_plane_at_right_angles_to": "c", "direction_is_clear_of_the_k_point_error": true, "orbital_moments_μB": {"spins along c": {"Y1": -0.012, "Cr": -0.02}, "spins along a": {"Y1": -0.013, "Cr": -0.027}}}, "ground_state": {"method": "r²SCAN+rVV10", "program": "dft", "energy_above_hull_meV_per_atom": 44, "magnetic_order": "antiferromagnetic"}, "notes_on_the_results": {"notes": ["In the calculated order, spins are opposed in all of the Cr–Cr pairs at 4.21 Å. The real crystal's pattern can be another.", "Spin–orbit coupling is added to the collinear state by second variation. In r²SCAN the spin moments within atomic spheres are Y1 ±0.34, Cr ±3.50 μB. The magnetic atoms are taken to be those of Cr.", "The spins lie in the plane at right angles to c. Along c they cost 0.187 meV per magnetic atom more, so K = −0.120 MJ/m³, to within about 0.007 from the k-points and how they are summed.", "In meV per magnetic atom, the energy along a less that along c is made of −0.189 from spin–orbit coupling in second variation with smearing, +0.004 from removing the smearing and −0.002 from the dipolar fields between the atoms (without a sample's shape). Half the change in each element's spin–orbit energy is Y −0.040, Cr −0.113, Te −0.029. That splits what two elements cause together equally between them, and would add up to the first part if second order were exact.", "Orbital moments are means over a site's atoms, projected on orthogonalised (Löwdin) atomic orbitals, in second variation, and positive where parallel to the atom's spin.", "The dipolar part is summed over the spin density of the run without spin–orbit coupling. It leaves out each atom's field on itself, taking an atom to be all the points that lie nearest to it. With touching spheres as the atoms, it would be −0.005 meV per magnetic atom, in place of −0.002.", "In its projected form, r²SCAN sees the spin density only along the direction that is being tested, so a tilt of the spins away from that direction has no exchange field.", "The finest k-mesh has 1,000 points. The directions' energies are summed on it by tetrahedra, which have no smearing but converge more slowly with the k-mesh. The density, the spin and orbital moments and the elements' shares have a Gaussian smearing of 0.1 eV. The PAW data and the cutoff, of 528 eV, are the defaults of the DFT code."]}, "run_times": {"this_property": ["r²SCAN single point (18 atoms, 5×5×5 k-mesh, spin-polarised): 35 s on 8 vCPUs (Intel Xeon).", "NumPy and SciPy, dipolar sum over the spin density: 11 s on 8 vCPUs (Intel Xeon).", "r²SCAN single point with force-theorem magnetic anisotropy, continued from the converged state (18 atoms, 5×5×5 k-mesh, 10×10×10 k-mesh for the non-self-consistent bands, spin-polarised): 5.7 min on 8 vCPUs (Intel Xeon).", "Together these used 52 vCPU-minutes."]}}